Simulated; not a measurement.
{"formula": "Y2Cu2Zn", "space_group": "Immm", "property": "orbital make-up of the electronic states", "method": {"name": "r²SCAN, with Löwdin's projections of the states", "program": "our DFT code", "known_error": "In our tests on 61 crystals, our DFT code and VASP agreed within 0.05 eV on a centre and 1 point on a share nine times in ten, but another choice of orbitals often changes a share by 10 to 60% of itself, and typically moves a centre by 0.1 eV, or by 0.3 for an early metal's d and 0.7 for a metal's p."}, "notes": ["Our DFT code projects the states on free atoms' orbitals, made orthogonal by Löwdin's method, and our own script averages over energy, so counts and shares are approximate.", "A shell's centre is the mean energy of the middle 80% of its filled states, over all its element's atoms, and its marks are the means around their 10% and 90% points. Its count includes its share of the bonds, so a formally empty shell has one too.", "In our tests against measurement (in arXiv:1505.05245 and arXiv:2007.11150), r²SCAN put the d states of Zn and Cd 1.6 to 3.2 eV too high.", "Energies are from the Fermi level, and states are counted down to −12 eV, or −17 for Y 4d and Zn 3d. A shell may have gaps between its marks, so its centre is a mean and needn't be a level. Weight in a distant band can pull a mark far out, and the centre too.", "Densities of states are of both spins, and are converged to about 5%, except beside narrow peaks and in dips. Those at the Fermi level are averaged over about 0.1 eV, so beside a steep edge they take in its tail.", "The rest of the states lies in shells that aren't named, such as most elements' outer s, or in no orbital, as between the atoms. Most metals' empty p shells aren't projected on, so their neighbours' counts and shares take in part of that weight.", "The d shell of Y is wide enough to take in part of the neighbours' states, so its weight in the filled states and at the Fermi level can be too high."], "caution": "The crystal's structure or ground state is in some doubt; see the notes after the results.", "structure": {"cell": {"a": 4.229, "b": 5.519, "c": 8.373}, "sites": [["Y", "4i", 0, 0, 0.2964], ["Cu", "4g", 0, 0.2719, 0], ["Zn", "2b", 0, 0.5, 0.5]], "relaxed_in": "r²SCAN", "starting_structure": "a calculated one from the Alexandria database"}, "values": {"filled_shells": {"Y 4d": {"electrons_per_atom": 2.3, "centre_eV": -1.97, "lower_mark_eV": -4.8, "upper_mark_eV": -0.2}, "Cu 3d": {"electrons_per_atom": 9.7, "centre_eV": -3.41, "lower_mark_eV": -3.9, "upper_mark_eV": -2.8}, "Zn 3d": {"electrons_per_atom": 9.9, "centre_eV": -7.18, "lower_mark_eV": -7.3, "upper_mark_eV": -7.1}}, "states_at_the_fermi_level_per_eV_per_atom": 0.65, "mean_states_per_eV_per_atom_in_ranges_from_the_fermi_level": {"−1.5 to 0 eV": 0.57, "−0.3 to 0 eV": 0.64, "0 to 0.3 eV": 0.75, "0 to 1.5 eV": 0.85}, "shares_at_the_fermi_level_percent": {"Y 4d": 67, "Cu 3d": 5, "the rest": 27}, "states_at_the_fermi_level_per_eV_per_atom_of_its_element": {"Y 4d": 1.09, "Cu 3d": 0.084, "Zn 3d": 0.011}}, "ground_state": {"method": "r²SCAN", "program": "our DFT code", "energy_above_hull_meV_per_atom": 23, "magnetic_order": "ferromagnetic", "kind_of_order_is_decided_in_this_method": false}, "notes_on_the_results": {"notes": ["Within 1.5 eV of the Fermi level the density of states, per eV and atom and averaged over about 0.1 eV, is highest (1.07) at +1.05 eV. It stays above half of that from −0.83 to +1.48 eV. Within 1.5 eV of the Fermi level it is lowest (0.46) at −1.00 eV.", "The remaining notes are on the crystal's structure and ground state.", "Learned potentials relaxed some other structures of this formula and put them higher, and DFT didn't calculate them, so one may still be lower.", "The magnetic order is undecided, since the lowest states are too close to rank with confidence. DFT often gives a metal weak moments that the real one lacks, so this one's may not be real."]}, "run_times": {"this_property": ["Our DFT code, r²SCAN single point with density of states (5 atoms, 11×11×11 k-mesh, 20×20×20 k-mesh for the density of states, spin-polarised): 92 s on 16 vCPUs (AMD EPYC)."]}}